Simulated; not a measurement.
{"film": "Co", "face": "Co(0001)", "precursor": "Co(Me-amd)2", "co_reactants": ["CH3CH(CH3)OH"], "abbreviations": {"HMe-amd": "N,N'-dimethylacetamidine, C4H10N2", "Me-amd": "N,N'-dimethylacetamidinate, C4H9N2"}, "about": "A calculated cycle of thermal atomic layer deposition (ALD), in growth on one face of the film itself, so it says nothing of nucleation on another material. Its values are calculated, and use a measurement only where they say so. The precursor and the process may never have been tried, and volatility wasn't calculated. * marks an adsorbed species, (g) a gas and (s) a solid. Formulas show which atoms are joined, and no multiple bonds.", "caveat": "In rev-vdW-DF2's tests of this slab with Cl, CO and an adatom, a finer k-mesh than the energies' moved an energy of adsorption by up to 0.02 eV (1.2%), a wider cell (where the site was the same) by 0.01 eV (0.7%), and more held layers by 0.02 eV (0.9%), where the percentages are of those energies' mean size. r²SCAN+rVV10 makes the clean slab a stronger magnet than rev-vdW-DF2 does (1.80 μB an atom against 1.67), and can stand apart on it: counted from CH₄ and H₂, it puts a C atom 0.67 eV higher, against at most 0.13 on the pure metals without spin.", "series": ["Thermal ALD on Co(0001) with CH3CH(CH3)OH, in which the metal's precursor changes", "Thermal ALD on Co(0001) from Co(Me-amd)2, in which the co-reactant changes", "Thermal ALD from Co(Me-amd)2 and CH3CH(CH3)OH, in which the film or its face changes"], "conditions": "Co(Me-amd)2 at 10 Pa for 2 s, then CH3CH(CH3)OH at 100 Pa for 10 s, each followed by 5 s in vacuum.", "method": {"slab": "The slab was cut from the crystal at rev-vdW-DF2's lattice (a = 2.478, c = 4.003 Å), and is 6.0 Å thick, with its lowest 50% of atoms held. It's a magnet in rev-vdW-DF2, with up to 1.7 μB on an atom, and the learned potentials that proposed its structures take no spin.", "dft": "Plane-wave PAW DFT in our DFT code. Each adsorbed fragment and each step was calculated alone on a slab about 11 to 14 Å wide. Learned potentials proposed poses and paths, and rev-vdW-DF2 gave the structures and the adsorbates' harmonic vibrations. r²SCAN+rVV10, optB88-vdW and RPBE are single points on those. optB88-vdW is close kin to rev-vdW-DF2, so their agreement shows little. RPBE has no dispersion, and can leave a molecule unbound on those structures, which acts as a false barrier to its landing, so its kinetics means little for bulky precursors.", "network": "The steps were listed by rule: the loss of each ligand, the scissions of small fragments, chosen transfers of H and of ligands, and the ways to volatile products. A step outside that list may be faster. A metal complex or silane that any of our cycles doses is taken only in the pose in which it lands, even where a step makes it on the face. Some have a form that is lower by 0.2 to about 2 eV, so such a step can be far too slow. A larger ligand breaks down only by the one or two routes that a rough search with the learned potential PET-MAD found easiest, and takes H in one order. That choice matters: for one Ru precursor, adding other cycles' carbon fragments cut the growth 7 to 600 times, and the precursor's own deposition thousands of times.", "rates": "Harmonic transition-state theory, on the adsorbates' own modes less a saddle's lowest, with those under 50 cm⁻¹ raised to that, and ideal gases with their full entropy. There's no tunnelling, and equivalent paths count once. Diffusion and a molecule's landing in its adsorbed state are assumed to have no barrier. An atom joins or leaves a solid, with no barrier, as a bare adatom. On a flat face a lone one usually lies well above the solid, so the last ligand may leave more easily at a real step or island. A metal atom can also do so with one of the face's O, as at a kink, and in a further run with one halogen. Either can give etching, which may or may not be real. Where DFT's layers of a compound film's own elements, or of Al or Zn, gather into islands, atoms also pass straight between those and the solids, which can speed etching as well as growth, though a step's values are a lone adatom's. Other atoms first have to leave theirs.", "simulation": "Our own mean-field rate equations, with 15 sites a nm² and nothing fitted to measurements, ran from the clean face for up to 100 cycles. Residues can go on building up for thousands, so even a growth that isn't marked as still changing may later fall, or stop. By-products never return, one with a metal, Si or B but no C or H leaves no faster than its vapour pressure in that functional allows (where it isn't also a reactant, and the calculated solids and 100 Pa of O2 can make it up; RPBE's is often many powers of ten above the others', and can give false etching), and the face keeps its structure. In a cycle, residues stay on top and block the face, and a solid that their chemical potentials favour is only noted. The precursor was also run by itself, on the steps that all its cycles on this face share, and once more with its metal's carbides, nitrides, oxides and phosphides free to grow and one atomic layer of the film within reach. Any carbon of its own can also become graphite, with no barrier, in a third such run, and in no other. In those three its own O, and its N except on a nitride, are crowded as its other fragments are. No other solid has a surface of its own, so the model can miss the growth of an oxide that ends a real window. The cycles ended sooner only where they repeated exactly, or were very slow to integrate. Any others are marked as still changing if their deposit varied by over 5% plus 0.005 atoms a nm² in the last 30, unless they swing. A swing's mean can depend on the time steps. Bare foreign adatoms that are under 1e-20 a site name no solid, unless the face also holds islands of them, or bare carbon chains.", "crowding": "A fragment's binding weakens as in DFT's layers of it, or of one with the same two or more atoms other than H, and steeply beyond the densest, which a small cell can make too sharp for a large ligand. Any other, and NH3, is raised by the layer's spreading pressure times its van der Waals footprint, and if it's volatile by at most its binding. Any attraction in DFT's layers is left out, unless single atoms gather into islands. A gas with a calculated vapour pressure counts as volatile above 1e-4 Pa, a sharp switch that can itself start or stop the growth. Only this cycle's own layers lend their curves, so another cycle on this face may crowd the same fragment differently. A molecule that may lie on top of the layer takes almost no room, so one that evaporates slowly can pile up past a layer. A metal complex's saddle is raised as its reactants are, and any other by the mean of its two sides. There are no hydrogen bonds between unlike species, so NH3 and H2O are hindered too much. In 5678 of our rev-vdW-DF2 calculations of a fragment or a saddle in a layer of another, made after this rule was chosen, the mean rise was 0.52 eV, and 0.80 eV by this rule, whose mean error was 0.50 eV (77% of the rises' mean size). 40% of those layers were of O, CO, Cl or F, and 75% on pure metals. A full layer can jam, since a step's products need their whole size in it, which can give a false lack of growth. Growth can be very sensitive to those sizes: making one residue 7% smaller cut one cycle's a hundredfold, and giving fragments that differ only in H their own sizes, in place of one, moved some onsets by over 200 K, in several functionals alike. The model also assumes that H crowds only H, that bare metal atoms crowd only each other, that a co-reactant's own O, N, halogen, Si, B, Al or Zn species crowd only each other (but for O beside a halide or oxide precursor), and that all the rest crowd each other. In DFT's layers those groups do crowd each other. The assumption stands in for a real layer's defects and for reactions on top of it, so the groups' amounts can add up to more than a real face holds. One further run has a single group. Where a layer was calculated in two cells, and its lone fragment binds more strongly in the wider one than in the narrower, that gain is left out, as is any smaller repulsion."}, "checks_against_measurements": ["This model missed our pass mark against published processes (70% of each outcome right, and temperatures within 50 K, better than guessing their median and 75% in order). So did an earlier version, whose cases guided its changes. It ran at its own doses, on flat faces, and is fitted to no case, but wasn't built blind to any. Growth counted, self-limited or not, at any temperature that the paper tried, unless one foreign solid stayed favoured. The figures are rev-vdW-DF2's. Its new cases are too few for a pass. Of 6 processes that grew the metal, it grew it in 3, but all of those are just old cases with one more dose. In 6 that grew an oxide or a nitride, it grew no metal, but nothing else either. For 7 precursors, its temperatures of decomposition were a mean 219 K from the published ones (42% of the absolute temperature; +162 K with its sign), or 120 K (23%; +40 K) if their carbon can become graphite, against 85 K for guessing their median. Many of the published ones are only upper bounds, and one is disputed. On the old cases, which are no test of the changes, it grew the metal in 19 of the 24 that did (RPBE in 4, and rev-vdW-DF2 in 2 if every adsorbate crowds every other), and wrongly in 3 of the 11 that didn't. It was off by 78 K (16%; +58 K) in 18 lowest reported temperatures of growth, against 47 K for guessing, and by 267 K (50%; +255 K) in 8 of decomposition, or 126 K (24%; +37 K) with graphite, against 86 K. Temperatures outside 50 to 650 °C count as those ends, and without graphite 9 of the 15 precursors didn't decompose below 650 °C. Most of the processes that grew the metal burn the ligands of Ru, Rh or Ir, and none confirms the model's growth from a chloride, or of a silicide or an aluminide.", "The model also missed our pass mark on published processes for Co, Cu, Ni, Pt, W and four nitrides, with no silicide or aluminide among them. They were listed beforehand, but the model was then changed after runs on closely related cycles, and a few weren't calculated. In rev-vdW-DF2 it grew the metal in 13 of 15 that did (7 if every adsorbate crowds every other, and 4 in RPBE), though two of those were only a Cu precursor's own decomposition. The count stayed at 13 until more of nitrogen's steps were added, which made it 14, but that came after these results had been seen, so the gain is no test. It grew the metal in just 2 of 12 more that had been set aside as poorer tests. It grew a conducting nitride in 2 of 10 that did, and only from 450 °C. Of 28 that gave an oxide, another nitride or nothing, it wrongly grew the conductor in 11 (4 with that crowding), and nothing in 14. With O₂ or O₃ as the only co-reactant, all 12 processes of Co, Cu, Ni and W really gave oxides, but it gave the metal in 7. It was off by a mean 122 K (23% of the absolute temperature; +89 K with its sign) in 11 lowest reported temperatures of growth, most of all on the nitrides, against 79 K for guessing their median. In 11 temperatures of decomposition, many only bounds and none on Cu or Ni, it was off by 264 K (51%; +264 K), or 135 K (26%; +84 K) with graphite, against 66 K. Those figures count as 650 °C the 2 that didn't grow below that, and the 7 that didn't decompose (1 with graphite).", "Against the tabulated enthalpies of 26 whole reactions of 12 precursors (halides, carbonyls and RuO₄), for each molecule of precursor, the mean absolute error was 1.57 eV (47% of the mean size) in rev-vdW-DF2, 1.59 (47%) in r²SCAN+rVV10, 1.94 (57%) in optB88-vdW and 1.76 (52%) in RPBE. Every one was too far uphill in every method, so the methods' spread doesn't show this error. VASP repeated three of them in all but RPBE, and was a further 0.05 to 0.36 eV uphill (2% to 13% of the error). In rev-vdW-DF2, 93 differences between them of over 0.3 eV (5.1 on average) were 15% off, and 95% had the right sign. So rev-vdW-DF2 missed our pass mark (0.5 eV and 15%). For 3 that burn two precursors' ligands, the mean absolute error was 5.53 eV (8.9% of the mean size) in rev-vdW-DF2, 4.46 (7.1%) in r²SCAN+rVV10, 5.67 (9.1%) in optB88-vdW and 4.88 (7.8%) in RPBE. So rev-vdW-DF2 missed our pass mark (the same).", "Against 15 barriers of small molecules on Ru, Rh, Ir and NiAl, derived from measurements (three are those of functionals that match molecular beams, one of them RPBE), the mean absolute error was 0.41 eV (46% of the mean size) in rev-vdW-DF2, 0.50 (55%) in r²SCAN+rVV10, 0.35 (39%) in optB88-vdW and 0.16 (18%) in RPBE. On average rev-vdW-DF2 put the 7 from the gas 0.56 eV (77%) too low, the 5 splittings on the surface 0.29 eV (31%) too low and the 3 recombinations 0.28 eV (22%) too high. In rev-vdW-DF2, 29 differences between them of over 0.2 eV (0.87 on average) were 58% off, and 86% had the right sign. So rev-vdW-DF2 missed our pass mark (0.2 eV and 25%, with differences under 50% off and 85% right in sign). RPBE met it. Trends between faces are barely tested. No measured case had a halogen, a precursor or a large ligand, or was on Mo or a silicide.", "Against 9 binding energies of H, O and small molecules on Ru, Rh and Ir, derived from measurements, the mean absolute error was 0.33 eV (29% of the mean size) in rev-vdW-DF2, 0.49 (43%) in r²SCAN+rVV10, 0.33 (29%) in optB88-vdW and 0.29 (25%) in RPBE. In rev-vdW-DF2, all of them were too strong. RPBE's error is mostly that of NH₃ and two alkanes, which it binds too weakly or not at all. In rev-vdW-DF2, 7 differences between them of over 0.2 eV (0.61 on average) were 25% off, and 100% had the right sign. So rev-vdW-DF2 missed our pass mark (0.2 eV and 25%, with differences under 50% off and 85% right in sign). Trends between faces are barely tested. No measured case had a halogen, a precursor or a large ligand, or was on Mo or a compound."], "this_network": {"fragments": 84, "steps": {"with a saddle": 125, "with no saddle on their lowest proposed path": 2, "with an estimated top": 1, "left out for want of a value": 1}, "layers": 17, "left_out": ["CH3NH2* → CH3* + NH2*"]}, "how_steps_are_given": "Each functional's list is the reaction energy and the barrier (electronic, in eV), and log10 of the rate constant per second at 200, 300 and 400 °C. All are for the bare face, and count from reactants that lie apart, so crowding changes them. A rate is the constant times each reactant's coverage, and a landing's is for one site at its dose's pressure. The bonds and the prefactor are rev-vdW-DF2's, and the prefactor goes with the electronic barrier at 300 °C. The lists of fastest steps rank only scissions, chosen transfers and desorption, and not additions or most other reverse steps, which may be faster.", "cycle": {"simulation": "rev-vdW-DF2's at 400 °C", "outcome": "no growth of Co, with solid C favoured", "route": "A closed route for one unit of film, which doesn't run at any useful rate. It's pieced together from the commonest steps in any of that simulation's cycles, with a preference for taking up a co-reactant and for ordinary by-products.", "net": {"reaction": "Co(Me-amd)2(g) + 7 CH3CH(CH3)OH(g) → Co(s) + 7 CH3C(CH3)O(g) + 2 N2(g) + 8 CH4(g)", "electronic energy, and free energy at 200, 300 and 400 °C with each gas at 1 bar, in eV": {"rev-vdW-DF2": [-2.13, -9.61, -10.95, -12.27], "r²SCAN+rVV10": [-1.86, -9.34, -10.68, -12.0], "optB88-vdW": [-2.44, -9.91, -11.25, -12.57], "RPBE": [-4.9, -12.38, -13.72, -15.04]}, "agreement": "The functionals agree on the sign at 300 °C, where they differ by up to 3.04 eV, or 26% of its mean size.", "by_other_methods": {"about": "Enthalpy at 298 K, partly from measurement. The gases and the solid's free atoms are in each method, in Gaussians, with rev-vdW-DF2's vibrations. The atoms condense by their elements' measured enthalpies of sublimation (CRC Handbook, 2000), and a compound forms from its elements in rev-vdW-DF2. It has no spin–orbit coupling, whose lowering of a heavy atom would put deposition further downhill. No rate or simulation uses it. Against the tabulated enthalpies of 12 reductions of gaseous halides and oxides by H₂, the mean absolute error was 0.46 eV (20% of the mean size) in ωB97M-V, 0.55 (23%) in ωB97M(2) and 0.35 (15%) in CCSD(T). So ωB97M-V missed our pass mark (0.5 eV and 15%). On the 26 reactions by which the slabs' methods were checked, the mean absolute error was 0.72 eV (21% of the mean size) in ωB97M-V, 0.85 (25%) in ωB97M(2) and 0.32 (9.4%) in CCSD(T). On the 3 that burn ligands, the mean absolute error was 1.68 eV (2.7% of the mean size) in ωB97M-V, 1.68 (2.7%) in ωB97M(2) and 0.32 (2.1%) in CCSD(T) (on the 1 that gave a value). No scored case had Rh or Ir. The double hybrid ωB97M(2) can break down on Ni and Co complexes: it gives 4.0 eV for Ni(CO)4 → Ni + 4 CO, over twice CCSD(T)'s 1.9. No scored case had Co.", "enthalpy_at_25_°C_eV": {"ωB97M-V": -3.46, "ωB97M(2)": -3.55}}}, "doses": [{"dose": "Co(Me-amd)2", "sum": "Co(Me-amd)2(g) + 14 CHC* → Co(s) + 2 N2(g) + 8 CH4(g) + 28 C*", "steps": [{"step": "Co(Me-amd)2(g) → Co(Me-amd)2*", "rev-vdW-DF2": [-3.46, 0.0, 3.7, 3.7, 3.7], "r²SCAN+rVV10": [-3.56, 0.0, 3.7, 3.7, 3.7], "optB88-vdW": [-3.42, 0.0, 3.7, 3.7, 3.7], "RPBE": [0.11, 0.11, -9.7, -9.4, -9.1]}, {"step": "Co(Me-amd)2* → Co(CH3NC(CH3)NCH2)(Me-amd)* + H*", "rev-vdW-DF2": [-0.06, 0.66, 7.4, 8.3, 9.0], "r²SCAN+rVV10": [0.13, 0.83, 5.5, 6.8, 7.7], "optB88-vdW": [0.06, 0.78, 6.1, 7.3, 8.1], "RPBE": [0.32, 1.0, 3.8, 5.4, 6.5], "bonds_at_the_saddle": "C–H 1.49 Å", "log10_prefactor": 14.2}, {"step": "Co(CH3NC(CH3)NCH2)(Me-amd)* → Co(Me-amd)* + CH3NC(CH3)NCH2*", "rev-vdW-DF2": [0.12, 0.94, 4.4, 6.2, 7.4], "r²SCAN+rVV10": [-0.26, 0.5, 9.1, 10.0, 10.7], "optB88-vdW": [0.0, 0.89, 4.9, 6.6, 7.7], "RPBE": [-0.83, 0.72, 6.8, 8.1, 9.1], "bonds_at_the_saddle": "Co–N 3.36 Å", "log10_prefactor": 14.4}, {"step": "Co(Me-amd)* → Co* + Me-amd*", "rev-vdW-DF2": [0.01, 0.22, 10.8, 11.1, 11.4], "r²SCAN+rVV10": [-0.04, 0.31, 9.8, 10.4, 10.8], "optB88-vdW": [0.03, 0.2, 11.0, 11.3, 11.6], "RPBE": [0.01, 0.17, 11.2, 11.5, 11.7], "bonds_at_the_saddle": "Co–N 2.85 Å", "log10_prefactor": 13.1}, {"step": "Me-amd* → CH3NC(CH3)NCH2* + H*", "rev-vdW-DF2": [-0.08, 0.61, 8.0, 8.9, 9.5], "r²SCAN+rVV10": [0.13, 0.75, 6.4, 7.6, 8.4], "optB88-vdW": [-0.01, 0.71, 6.9, 8.0, 8.8], "RPBE": [0.08, 0.76, 6.4, 7.5, 8.4], "bonds_at_the_saddle": "C–H 1.53 Å", "log10_prefactor": 14.2}, {"step": "CH3NC(CH3)NCH2* → CH3NC(CH3)NCH* + H*", "times": "2", "rev-vdW-DF2": [-0.24, 0.3, 11.1, 11.5, 11.8], "r²SCAN+rVV10": [-0.26, 0.26, 11.6, 11.9, 12.1], "optB88-vdW": [-0.15, 0.42, 9.9, 10.5, 10.9], "RPBE": [-0.13, 0.43, 9.8, 10.4, 10.8], "bonds_at_the_saddle": "C–H 1.58 Å", "log10_prefactor": 14.2}, {"step": "CH3NC(CH3)NCH* → CH3NC(CH3)NC* + H*", "times": "2", "rev-vdW-DF2": [-0.18, 1.0, 3.0, 4.6, 5.7], "r²SCAN+rVV10": [-0.09, 1.31, -0.3, 1.9, 3.4], "optB88-vdW": [-0.19, 1.11, 1.9, 3.7, 4.9], "RPBE": [-0.34, 1.42, -1.4, 0.9, 2.6], "bonds_at_the_saddle": "C–H 1.62 Å", "log10_prefactor": 13.4}, {"step": "CH3NC(CH3)NC* → CH2NC(CH3)NC* + H*", "times": "2", "rev-vdW-DF2": [0.01, 0.74, 5.8, 7.0, 7.8], "r²SCAN+rVV10": [-0.23, 0.78, 5.4, 6.6, 7.5], "optB88-vdW": [0.17, 0.86, 4.5, 5.9, 6.8], "RPBE": [0.43, 0.99, 3.1, 4.7, 5.8], "bonds_at_the_saddle": "C–H 1.54 Å", "log10_prefactor": 13.5}, {"step": "CH2NC(CH3)NC* → CHNC(CH3)NC* + H*", "times": "2", "rev-vdW-DF2": [-0.24, 0.38, 10.2, 10.7, 11.1], "r²SCAN+rVV10": [0.02, 0.54, 8.5, 9.3, 9.9], "optB88-vdW": [-0.21, 0.42, 9.7, 10.3, 10.8], "RPBE": [-0.25, 0.46, 9.3, 10.0, 10.5], "bonds_at_the_saddle": "C–H 1.59 Å", "log10_prefactor": 14.0}, {"step": "CHNC(CH3)NC* → CNC(CH3)NC* + H*", "times": "2", "rev-vdW-DF2": [-0.55, 0.23, 12.5, 12.8, 13.0], "r²SCAN+rVV10": [-0.6, 0.12, 13.0, 13.1, 13.1], "optB88-vdW": [-0.53, 0.27, 12.1, 12.4, 12.7], "RPBE": [-0.7, 0.07, 13.0, 13.1, 13.1], "bonds_at_the_saddle": "C–H 1.39 Å", "log10_prefactor": 14.8}, {"step": "CNC(CH3)NC* → CNC(CH2)NC* + H*", "times": "2", "rev-vdW-DF2": [0.61, 1.38, -1.5, 0.8, 2.4], "r²SCAN+rVV10": [0.6, 1.53, -3.1, -0.5, 1.3], "optB88-vdW": [0.64, 1.55, -3.3, -0.7, 1.1], "RPBE": [0.74, 2.1, -9.2, -5.5, -3.0], "bonds_at_the_saddle": "C–H 1.53 Å", "log10_prefactor": 13.0}, {"step": "CNC(CH2)NC* → CH2CNC* + CN*", "times": "2", "rev-vdW-DF2": [0.28, 1.16, 0.7, 2.7, 4.1], "r²SCAN+rVV10": [0.17, 1.3, -0.8, 1.5, 3.1], "optB88-vdW": [0.38, 1.28, -0.6, 1.7, 3.2], "RPBE": [0.86, 1.76, -5.8, -2.6, -0.4], "bonds_at_the_saddle": "N–C 1.98 Å", "log10_prefactor": 12.9}, {"step": "CH2CNC* → CH2C* + CN*", "times": "2", "rev-vdW-DF2": [-0.82, 0.32, 10.4, 11.0, 11.4], "r²SCAN+rVV10": [-1.02, 0.19, 11.8, 12.2, 12.4], "optB88-vdW": [-0.85, 0.3, 10.6, 11.2, 11.6], "RPBE": [-0.83, 0.27, 11.0, 11.5, 11.8], "bonds_at_the_saddle": "N–C 1.78 Å", "log10_prefactor": 13.9}, {"step": "CH2C* → CHC* + H*", "times": "2", "rev-vdW-DF2": [-0.21, 0.66, 7.3, 8.3, 8.9], "r²SCAN+rVV10": [-0.42, 0.54, 8.5, 9.3, 9.8], "optB88-vdW": [-0.1, 0.79, 5.9, 7.1, 8.0], "RPBE": [-0.03, 0.85, 5.3, 6.6, 7.5], "bonds_at_the_saddle": "C–H 1.37 Å", "log10_prefactor": 14.0}, {"step": "CHC* → C2* + H*", "times": "16", "rev-vdW-DF2": [0.48, 1.22, 1.7, 3.8, 5.3], "r²SCAN+rVV10": [0.34, 1.28, 1.1, 3.3, 4.9], "optB88-vdW": [0.49, 1.25, 1.4, 3.5, 5.1], "RPBE": [0.53, 1.31, 0.8, 3.1, 4.7], "bonds_at_the_saddle": "C–H 1.69 Å", "log10_prefactor": 14.6}, {"step": "CN* + H* → HCN*", "times": "4", "rev-vdW-DF2": [-0.03, 0.89, 4.2, 5.9, 7.0], "r²SCAN+rVV10": [0.04, 1.07, 2.4, 4.3, 5.7], "optB88-vdW": [-0.03, 0.91, 4.0, 5.7, 6.9], "RPBE": [-0.04, 0.91, 4.0, 5.7, 6.9], "bonds_at_the_saddle": "C–H 1.60 Å", "log10_prefactor": 13.7}, {"step": "HCN* → CH* + N*", "times": "4", "rev-vdW-DF2": [-0.03, 1.21, 0.3, 2.5, 4.1], "r²SCAN+rVV10": [0.79, 1.7, -4.9, -1.8, 0.4], "optB88-vdW": [-0.06, 1.2, 0.4, 2.6, 4.1], "RPBE": [0.16, 1.31, -0.8, 1.6, 3.3], "bonds_at_the_saddle": "C–N 1.89 Å", "log10_prefactor": 13.1}, {"step": "C2* → 2 C*", "times": "16", "rev-vdW-DF2": [0.29, 1.45, -2.0, 0.7, 2.5], "r²SCAN+rVV10": [1.29, 2.15, -9.4, -5.5, -2.7], "optB88-vdW": [0.31, 1.49, -2.4, 0.3, 2.2], "RPBE": [0.58, 1.64, -4.0, -1.0, 1.1], "bonds_at_the_saddle": "C–C 1.90 Å", "log10_prefactor": 13.4}, {"step": "C* + H* → CH*", "times": "4", "rev-vdW-DF2": [-0.28, 0.75, 5.6, 7.0, 8.0], "r²SCAN+rVV10": [-0.4, 0.82, 4.9, 6.4, 7.5], "optB88-vdW": [-0.33, 0.76, 5.5, 7.0, 8.0], "RPBE": [-0.44, 0.75, 5.6, 7.0, 8.0], "bonds_at_the_saddle": "C–H 1.66 Å", "log10_prefactor": 13.7}, {"step": "CH* + H* → CH2*", "times": "8", "rev-vdW-DF2": [0.38, 0.57, 7.3, 8.4, 9.1], "r²SCAN+rVV10": [0.24, 0.61, 6.9, 8.0, 8.8], "optB88-vdW": [0.37, 0.59, 7.1, 8.2, 9.0], "RPBE": [0.31, 0.56, 7.4, 8.4, 9.2], "bonds_at_the_saddle": "C–H 1.58 Å", "log10_prefactor": 13.4}, {"step": "CH2* + H* → CH3*", "times": "8", "rev-vdW-DF2": [-0.1, 0.55, 7.5, 8.6, 9.4], "r²SCAN+rVV10": [-0.29, 0.56, 7.5, 8.6, 9.3], "optB88-vdW": [-0.14, 0.55, 7.5, 8.6, 9.4], "RPBE": [-0.22, 0.55, 7.6, 8.7, 9.4], "bonds_at_the_saddle": "C–H 1.71 Å", "log10_prefactor": 13.5}, {"step": "CH3* + H* → CH4*", "times": "8", "rev-vdW-DF2": [0.22, 1.1, 2.5, 4.6, 6.1], "r²SCAN+rVV10": [0.35, 1.29, 0.4, 2.9, 4.7], "optB88-vdW": [0.06, 1.04, 3.2, 5.2, 6.6], "RPBE": [-0.34, 0.93, 4.4, 6.2, 7.5], "bonds_at_the_saddle": "C–H 1.57 Å", "log10_prefactor": 14.3}, {"step": "CH4* → CH4(g)", "times": "8", "rev-vdW-DF2": [0.13, 0.13, 11.5, 11.5, 11.5], "r²SCAN+rVV10": [0.16, 0.16, 11.1, 11.2, 11.2], "optB88-vdW": [0.17, 0.17, 11.0, 11.1, 11.2], "RPBE": [-0.06, 0.0, 13.0, 13.1, 12.9], "log10_prefactor": 12.6}, {"step": "2 N* → N2*", "times": "2", "rev-vdW-DF2": [0.59, 2.22, -9.6, -5.5, -2.6], "r²SCAN+rVV10": [-0.26, 1.71, -4.2, -1.0, 1.2], "optB88-vdW": [0.5, 2.23, -9.8, -5.6, -2.7], "RPBE": [-0.18, 2.02, -7.4, -3.7, -1.1], "bonds_at_the_saddle": "N–N 1.77 Å", "log10_prefactor": 14.0}, {"step": "N2* → N2(g)", "times": "2", "rev-vdW-DF2": [0.58, 0.58, 9.7, 10.6, 11.2], "r²SCAN+rVV10": [0.59, 0.59, 9.5, 10.5, 11.1], "optB88-vdW": [0.57, 0.57, 9.7, 10.6, 11.2], "RPBE": [0.12, 0.12, 13.0, 13.1, 13.1], "log10_prefactor": 15.7}, {"step": "Co* → Co(s)", "reaction_energy_eV": {"rev-vdW-DF2": -1.03, "r²SCAN+rVV10": -0.95, "optB88-vdW": -0.98, "RPBE": -0.94}}]}, {"dose": "CH3CH(CH3)OH", "sum": "7 CH3CH(CH3)OH(g) + 28 C* → 7 CH3C(CH3)O(g) + 14 CHC*", "steps": [{"step": "CH3CH(CH3)OH(g) → CH3CH(CH3)OH*", "times": "7", "rev-vdW-DF2": [-0.7, 0.0, 5.0, 5.0, 4.9], "r²SCAN+rVV10": [-0.85, 0.0, 5.0, 5.0, 4.9], "optB88-vdW": [-0.78, 0.0, 5.0, 5.0, 4.9], "RPBE": [0.08, 0.08, 0.0, 0.4, 0.7]}, {"step": "CH3CH(CH3)OH* → CH3CH(CH3)O* + H*", "times": "7", "rev-vdW-DF2": [-0.89, 0.73, 6.9, 8.0, 8.7], "r²SCAN+rVV10": [-1.15, 0.71, 7.1, 8.1, 8.9], "optB88-vdW": [-0.87, 0.78, 6.4, 7.6, 8.4], "RPBE": [-0.53, 0.96, 4.5, 6.0, 7.0], "bonds_at_the_saddle": "O–H 1.26 Å", "log10_prefactor": 14.4}, {"step": "CH3CH(CH3)O* → CH3C(CH3)O* + H*", "times": "7", "rev-vdW-DF2": [0.31, 0.87, 5.4, 6.7, 7.7], "r²SCAN+rVV10": [0.34, 0.99, 4.1, 5.6, 6.7], "optB88-vdW": [0.4, 0.98, 4.2, 5.8, 6.9], "RPBE": [0.58, 1.12, 2.7, 4.5, 5.8], "bonds_at_the_saddle": "C–H 1.57 Å", "log10_prefactor": 14.3}, {"step": "CH3C(CH3)O* → CH3C(CH3)O(g)", "times": "7", "rev-vdW-DF2": [0.92, 0.92, 9.0, 10.6, 11.7], "r²SCAN+rVV10": [1.22, 1.22, 5.8, 7.9, 9.4], "optB88-vdW": [0.93, 0.93, 8.8, 10.5, 11.6], "RPBE": [-0.34, 0.0, 13.0, 13.1, 13.1], "log10_prefactor": 18.7}, {"step": "2 C* → C2*", "times": "14", "rev-vdW-DF2": [-0.29, 1.16, 1.1, 3.2, 4.8], "r²SCAN+rVV10": [-1.29, 0.87, 4.3, 5.9, 7.0], "optB88-vdW": [-0.31, 1.18, 0.9, 3.1, 4.6], "RPBE": [-0.58, 1.06, 2.2, 4.2, 5.5], "bonds_at_the_saddle": "C–C 1.90 Å", "log10_prefactor": 13.5}, {"step": "C2* + H* → CHC*", "times": "14", "rev-vdW-DF2": [-0.48, 0.74, 5.9, 7.3, 8.3], "r²SCAN+rVV10": [-0.34, 0.94, 3.8, 5.6, 6.8], "optB88-vdW": [-0.49, 0.76, 5.7, 7.1, 8.1], "RPBE": [-0.53, 0.78, 5.5, 7.0, 8.0], "bonds_at_the_saddle": "C–H 1.69 Å", "log10_prefactor": 13.9}]}]}, "competing_reactions": {"fastest_steps_of_each_reactant_and_ligand": {"Co(Me-amd)2*": [{"step": "Co(Me-amd)2* → Co(CH3NC(CH3)NCH2)(Me-amd)* + H*", "values": "as above"}, {"step": "Co(Me-amd)2* → Co(Me-amd)* + Me-amd*", "rev-vdW-DF2": [0.13, 1.0, 4.1, 5.9, 7.2], "r²SCAN+rVV10": [-0.25, 0.67, 7.6, 8.8, 9.6], "optB88-vdW": [0.07, 0.94, 4.6, 6.4, 7.6], "RPBE": [-0.59, 0.7, 7.3, 8.5, 9.4], "bonds_at_the_saddle": "Co–N 2.70 Å", "log10_prefactor": 14.7}, {"step": "Co(Me-amd)2* + H* → Co(Me-amd)* + HMe-amd*", "rev-vdW-DF2": [0.54, 1.95, -5.2, -1.6, 0.9], "r²SCAN+rVV10": [0.25, 1.79, -3.4, -0.2, 2.1], "optB88-vdW": [0.5, 1.93, -4.9, -1.4, 1.1], "RPBE": [-0.04, 1.48, -0.2, 2.5, 4.4], "bonds_at_the_saddle": "Co–N 3.67 Å, N–H 1.38 Å", "log10_prefactor": 15.6}, {"step": "Co(Me-amd)2* → Co(Me-amd)2(g)", "rev-vdW-DF2": [3.46, 3.46, -11.6, -5.3, -0.8], "r²SCAN+rVV10": [3.56, 3.56, -12.6, -6.1, -1.6], "optB88-vdW": [3.42, 3.42, -11.2, -4.9, -0.5], "RPBE": [-0.11, 0.0, 13.0, 13.1, 13.1], "log10_prefactor": 25.2}], "CH3CH(CH3)OH*": [{"step": "CH3CH(CH3)OH* → CH3CH(CH3)OH(g)", "rev-vdW-DF2": [0.7, 0.7, 9.6, 10.7, 11.5], "r²SCAN+rVV10": [0.85, 0.85, 8.1, 9.5, 10.4], "optB88-vdW": [0.78, 0.78, 8.8, 10.1, 10.9], "RPBE": [-0.08, 0.0, 13.0, 13.1, 13.1], "log10_prefactor": 16.9}, {"step": "CH3CH(CH3)OH* → CH3CH(CH3)O* + H*", "values": "as above"}, {"step": "CH3CH(CH3)OH* → CH3CH(CH2)OH* + H*", "rev-vdW-DF2": [0.11, 0.86, 4.4, 5.7, 6.7], "r²SCAN+rVV10": [0.01, 0.95, 3.4, 4.9, 6.0], "optB88-vdW": [0.23, 0.96, 3.3, 4.8, 5.9], "RPBE": [0.54, 1.17, 1.0, 3.0, 4.3], "bonds_at_the_saddle": "C–H 1.54 Å", "log10_prefactor": 13.2}], "Me-amd*": [{"step": "Me-amd* → CH3NC(CH3)NCH2* + H*", "values": "as above"}]}, "the_precursor_alone": {"about": "One dose and purge of the precursor on the clean face at 400 °C, in rev-vdW-DF2's simulation.", "gases_given_off_less_taken_up_per_nm2": {"H2(g)": 25, "HCN(g)": 14, "Co(Me-amd)2(g)": -3.5}, "left_on_each_nm2": {"C*": 14, "C2*": 0.052}, "one_of_its_routes": "Co(Me-amd)2(g) → Co(s) + 4 HCN(g) + 7 H2(g) + 4 C*", "steps": [{"step": "Co(Me-amd)2(g) → Co(Me-amd)2*", "values": "as above"}, {"step": "Co(Me-amd)2* → Co(CH3NC(CH3)NCH2)(Me-amd)* + H*", "values": "as above"}, {"step": "Co(CH3NC(CH3)NCH2)(Me-amd)* → Co(Me-amd)* + CH3NC(CH3)NCH2*", "values": "as above"}, {"step": "Co(Me-amd)* → Co* + Me-amd*", "values": "as above"}, {"step": "Me-amd* → CH3NC(CH3)NCH2* + H*", "values": "as above"}, {"step": "CH3NC(CH3)NCH2* → CH3NC(CH3)NCH* + H*", "times": "2", "values": "as above"}, {"step": "CH3NC(CH3)NCH* → CH3NC(CH3)NC* + H*", "times": "2", "values": "as above"}, {"step": "CH3NC(CH3)NC* → CH2NC(CH3)NC* + H*", "times": "2", "values": "as above"}, {"step": "CH2NC(CH3)NC* → CHNC(CH3)NC* + H*", "times": "2", "values": "as above"}, {"step": "CHNC(CH3)NC* → CNC(CH3)NC* + H*", "times": "2", "values": "as above"}, {"step": "CNC(CH3)NC* → CNC(CH2)NC* + H*", "times": "2", "values": "as above"}, {"step": "CNC(CH2)NC* → CH2CNC* + CN*", "times": "2", "values": "as above"}, {"step": "CH2CNC* → CH2C* + CN*", "times": "2", "values": "as above"}, {"step": "CH2C* → CHC* + H*", "times": "2", "values": "as above"}, {"step": "CHC* → CH* + C*", "times": "2", "rev-vdW-DF2": [0.49, 1.36, -1.0, 1.4, 3.2], "r²SCAN+rVV10": [1.23, 1.84, -6.2, -2.9, -0.5], "optB88-vdW": [0.47, 1.36, -1.1, 1.3, 3.1], "RPBE": [0.66, 1.48, -2.4, 0.3, 2.2], "bonds_at_the_saddle": "C–C 1.91 Å", "log10_prefactor": 13.3}, {"step": "CH* → C* + H*", "times": "2", "rev-vdW-DF2": [0.28, 1.03, 3.3, 5.1, 6.3], "r²SCAN+rVV10": [0.4, 1.22, 1.3, 3.4, 4.9], "optB88-vdW": [0.33, 1.09, 2.7, 4.5, 5.9], "RPBE": [0.44, 1.2, 1.6, 3.6, 5.1], "bonds_at_the_saddle": "C–H 1.66 Å", "log10_prefactor": 14.2}, {"step": "CN* + H* → HCN*", "times": "4", "values": "as above"}, {"step": "HCN* → HCN(g)", "times": "4", "rev-vdW-DF2": [1.91, 1.91, -3.1, 0.4, 2.8], "r²SCAN+rVV10": [2.08, 2.08, -4.9, -1.1, 1.5], "optB88-vdW": [1.76, 1.76, -1.4, 1.7, 3.9], "RPBE": [1.01, 1.01, 6.5, 8.3, 9.5], "log10_prefactor": 17.2}, {"step": "2 H* → H2*, with no saddle by assumption", "times": "7", "note": "Many starts of H2* fell apart as they relaxed on the learned potential PET-MAD, so the simulation lets it split and rejoin with no saddle, beside any path that has one. DFT didn't test that.", "reaction_energy_eV": {"rev-vdW-DF2": 0.81, "r²SCAN+rVV10": 0.94, "optB88-vdW": 0.78, "RPBE": 0.78}}, {"step": "H2* → H2(g)", "times": "7", "rev-vdW-DF2": [0.29, 0.29, 11.6, 12.0, 12.3], "r²SCAN+rVV10": [0.34, 0.34, 11.0, 11.6, 11.9], "optB88-vdW": [0.22, 0.22, 12.4, 12.7, 12.9], "RPBE": [0.02, 0.02, 13.0, 13.1, 13.1], "log10_prefactor": 14.6}, {"step": "Co* → Co(s)", "values": "as above"}]}, "by_thermodynamics": {"about": "Each reactant's most favourable overall reaction by itself or with the film, whatever its rate, among the calculated solids and this network's gases, by rev-vdW-DF2's free energy at 300 °C.", "Co(Me-amd)2": {"reaction": "Co(Me-amd)2(g) → Co(s) + 7/2 C(s) + 2 N2(g) + 9/2 CH4(g)", "electronic energy, and free energy at 200, 300 and 400 °C with each gas at 1 bar, in eV": {"rev-vdW-DF2": [-3.82, -7.5, -8.17, -8.82], "r²SCAN+rVV10": [-3.8, -7.48, -8.15, -8.8], "optB88-vdW": [-3.9, -7.58, -8.25, -8.9], "RPBE": [-4.54, -8.22, -8.89, -9.55]}, "agreement": "The functionals agree on the sign at 300 °C, where they differ by up to 0.74 eV, or 9% of its mean size."}, "CH3CH(CH3)OH": {"reaction": "CH3CH(CH3)OH(g) → 1/2 C(s) + 1/2 CO2(g) + 2 CH4(g)", "electronic energy, and free energy at 200, 300 and 400 °C with each gas at 1 bar, in eV": {"rev-vdW-DF2": [-0.65, -1.7, -1.89, -2.07], "r²SCAN+rVV10": [-0.63, -1.68, -1.87, -2.05], "optB88-vdW": [-0.7, -1.75, -1.94, -2.12], "RPBE": [-0.94, -1.99, -2.18, -2.36]}, "agreement": "The functionals agree on the sign at 300 °C, where they differ by up to 0.31 eV, or 16% of its mean size."}}, "decomposition_in_the_gas": {"method": "Single points in Gaussian bases in our DFT code, on PBE0-D3(BJ) structures, for the single steps that a search with the learned potential OrbMol-v2 found likeliest. Saddles have transition-state theory's rates, and bonds that break without one a ceiling, from rejoining at every collision. The rates are for 10 Pa of the vapour in 100 Pa of N2, and are forward ones alone, so less is lost where the products rejoin. Surfaces, chains and routes of several steps aren't counted, and can be far faster. Against 5 measured rates of silanes' and aluminium alkyls' eliminations at high pressure, the rates were off by a mean factor of 18.1 in ωB97M-V, 19.8 in PBE0-D3(BJ) and 86.0 in r²SCAN-D4. As free-energy barriers, in ωB97M-V, 8 differences between them of over 0.2 eV (0.68 on average) were 29% off, and 100% had the right sign. So ωB97M-V missed our pass mark (tenfold, with differences under 50% off and 85% right in sign). No transition metal's rate was checked, nor the slowing at low pressure. These rates aren't in the simulation.", "Co(Me-amd)2": {"fastest_at_400_°C": "Co(Me-amd)2 → CoH(Me-amd) + CH3NC(CH3)NCH2", "log10 of a ceiling on the calculated channels' forward rate per second at 200, 300 and 400 °C": {"ωB97M-V": [-8.4, -3.3, 0.2], "PBE0-D3(BJ)": [-9.8, -4.4, -0.7], "r²SCAN-D4": [-8.3, -3.6, -0.1], "ωB97M(2)": [-9.2, -4.0, -0.3]}}, "CH3CH(CH3)OH": {"fastest_at_400_°C": "CH3CH(CH3)OH → CH3CHCH2 + H2O", "log10 of the calculated channels' forward rate per second at 200, 300 and 400 °C": {"ωB97M-V": [-16.1, -10.9, -7.3], "PBE0-D3(BJ)": [-15.7, -10.5, -6.9], "r²SCAN-D4": [-14.0, -9.2, -5.6], "ωB97M(2)": [-16.6, -11.3, -7.6], "CCSD(T)": [-16.9, -11.6, -7.8]}}}}, "simulated_growth": {"about": "Simulated every 25 °C. Growth is the metal's atoms a nm² in the last cycle, and counts from 0.15. It's unlimited, as in chemical vapour deposition, if it's over 30 or if a dose of the precursor by itself still deposits over a quarter as much after 200 to 1,900 s of it, on the shared steps, which lack any traps or routes that this cycle's add. That deposit may then still be changing, by tenfold or more. What one reactant deposits otherwise is named at about that share, and etching is a net loss of the metal. Such rates assume an endless supply of gas. Self-limited growth needn't be saturated, since the cycle may clear the residues that stop a reactant by itself. A window is where growth is self-limited, the metal's share of the deposit is within 9 at.% of the film's, the precursor doesn't go on depositing with its residues, and no foreign solid is named. One is named only if it's favoured at the end of every dose (in unlimited growth, of the precursor's), among the elements and the incomplete set of compounds, nearly all binary, that were calculated. The face also has to hold over one atom a nm² of each of its foreign elements, even if only in whole ligands, so a solid may be favoured within a window too. Of several, the one that gains most for each of its atoms is named, though another may be more stable. All four functionals put every checked deposition from a halide, a carbonyl or RuO4 too far uphill, by about half of its enthalpy's mean size, so a lack of growth, or etching, may be false even where they agree.", "doubt": "With no Hubbard U, rev-vdW-DF2 forms CoO from its elements with a static energy of -1.58 eV, 32% less in size than r²SCAN+rVV10's -2.33, so it may miss an oxide. The precursor's carbon has no sink in the model's main runs, so any that stays shuts the face, and limits the growth by assumption. A lack of deposition by the precursor alone, or a window's upper end, is therefore no sign that it's stable. In the other limit, if its carbon can also become graphite with no barrier, which may be too easy, the precursor alone first goes on depositing at 250 °C in rev-vdW-DF2. Only bare C atoms and chains become graphite, so any other fragments can jam the face, and delay that by over 100 K. Each functional takes free Co(Me-amd)2 at its own lowest spin, with 1 unpaired electron in rev-vdW-DF2, but 3 in r²SCAN+rVV10. On the face they all began from rev-vdW-DF2's spin, so one that favours another may bind it too weakly, by up to several tenths of an eV. Near or below the simulated amounts of C*, DFT's layers rebuild the face or react, so their saturation is unsure, and a real face may go on reacting.", "rev-vdW-DF2": {"outcomes": {"50 to 650 °C": "no growth of Co, with solid C favoured"}, "°C": [100, 150, 200, 250, 300, 350, 400], "Co in a cycle": [0, 0, 0.0076, 0, 0, 0, 0], "Co from the precursor alone, with no sink for its carbon": [0, 0, 0, 0, 0, 0, 0], "Co from the precursor alone, if its residues can form solids, and its carbon graphite, with no barrier": [0, 0, 0, 0.4, 1.8, 12, 78], "C left in broken ligands by its first dose": [12, 12, 12, 11, 9.8, 14, 14], "at_400_°C_where_the_cycles_give_no_growth": {"left_on_each_nm2": {"C*": 14}, "most_limiting_step": "The face is still slowly filling with C, of which the doses remove less than they bring."}}, "r²SCAN+rVV10": {"outcomes": {"50 °C": "no growth of Co", "75 to 650 °C": "no growth of Co, with solid C favoured"}, "°C": [100, 150, 200, 250, 300, 350, 400], "Co in a cycle": [0.0054, 0, 0, 0, 0, 0, 0], "Co from the precursor alone, with no sink for its carbon": [0.0061, 0, 0, 0, 0, 0, 0], "Co from the precursor alone, if its residues can form solids, and its carbon graphite, with no barrier": [0.0061, 0, 0, 0.0067, 0.32, 2.2, 9.3], "C left in broken ligands by its first dose": [12, 12, 12, 12, 12, 8.2, 9.5], "at_400_°C_where_the_cycles_give_no_growth": {"left_on_each_nm2": {"C2*": 4.5, "C*": 0.67}, "most_limiting_step": "C2H2* → C2H2(g), in the dose and purge of CH3CH(CH3)OH. Its barrier on the bare face is 3.12 eV. Made ten times faster both ways, it raises the growth a few cycles later from 0.00037 to 0.0027, the most of 23 tried that pile up no residue. Over the last 20 of 200 more cycles the mean growth is 0.003 with that haste, and 0.00037 without."}}, "optB88-vdW": {"outcomes": {"50 to 650 °C": "no growth of Co, with solid C favoured"}, "°C": [100, 150, 200, 250, 300, 350, 400], "Co in a cycle": [0, 0, 0, 0, 0, 0, 0], "Co from the precursor alone, with no sink for its carbon": [0, 0, 0, 0.02, 0, 0, 0], "Co from the precursor alone, if its residues can form solids, and its carbon graphite, with no barrier": [0, 0, 0, 0.052, 0.79, 2.6, 14], "C left in broken ligands by its first dose": [12, 12, 12, 12, 10, 11, 14], "at_400_°C_where_the_cycles_give_no_growth": {"left_on_each_nm2": {"C*": 14, "C2*": 0.1}, "most_limiting_step": "None was found within a few cycles, but making CH3CH(CH3)OH* → CH3CH(CH3)O* + H* ten times faster both ways helps later. Over the last 20 of 200 more cycles the mean growth is 0.00014 with that haste, and 1.1e-05 without. No other step was followed so long."}}, "RPBE": {"outcomes": {"50 to 650 °C": "no growth of Co"}, "°C": [100, 150, 200, 250, 300, 350, 400], "Co in a cycle": [0, 0, 0, 0, 0, 0, 0], "Co from the precursor alone, with no sink for its carbon": [0, 0, 0, 0, 0, 0, 0], "Co from the precursor alone, if its residues can form solids, and its carbon graphite, with no barrier": [0, 0, 0, 0, 0, 0, 0], "C left in broken ligands by its first dose": [0, 0, 0, 0, 0, 0, 0], "at_400_°C_where_the_cycles_give_no_growth": {"left_on_each_nm2": {}}}, "rev-vdW-DF2, if every adsorbate crowds every other": {"50 to 650 °C": "no growth of Co, with solid C favoured"}}, "one_simulated_cycle": {"about": "Cycle 100 of rev-vdW-DF2's simulation at 400 °C, on each nm². Only the largest amounts are given.", "doses": [{"dose": "Co(Me-amd)2", "gases_given_off_less_taken_up": {}, "left_after_its_purge": {"C*": 14}}, {"dose": "CH3CH(CH3)OH", "gases_given_off_less_taken_up": {"H2(g)": 0.018, "CH3CH(CH3)OH(g)": -0.018, "CH3C(CH3)O(g)": 0.018}, "left_after_its_purge": {"C*": 14}}]}, "simulated_window_up_to_400_°C": {"rev-vdW-DF2": "none", "r²SCAN+rVV10": "none", "optB88-vdW": "none", "RPBE": "none", "agreement": "No functional has one.", "rev-vdW-DF2, if every adsorbate crowds every other": "none", "rev-vdW-DF2, if the steps whose tops weren't found have no barrier": "none"}}